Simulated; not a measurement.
{"formula": "BaTh2NpN5", "space_group": "Immm", "property": "Mössbauer parameters", "of": {"nucleus": "237Np"}, "method": {"name": "r²SCAN", "program": "dft", "known_error": "In our tests its isomer shifts missed 6 measured ones by 6 mm/s on average, of a range of 92."}, "notes": ["The parameters are for atoms at rest. They are calculated with harder PAW data than usual. Velocities are for the γ ray of 59.54 keV. The coupling is eQVzz, for the ground level's tabulated quadrupole moment Q of +3886 mb (Stone, IAEA, INDC(NDS)-0833, 2021).", "The isomer shift is against NpAl₂, from the density at the nucleus by a straight line that is fitted to the measured shifts of 6 sites. So few sites, of which only one is in a metal, make the known error itself unsure. The one of Np(VI) was missed by 16 mm/s when it was left out of the fit. We haven't compared this nucleus's calculated couplings with measured ones.", "Spin–orbit coupling is left out, which can move the gradients at and beside Th and Np. In our tests it moved some heavy elements' by next to nothing, and Bi's in Bi₂Se₃ by over half.", "The gradients are those of the magnetic state, whose order, uneven filling of the orbitals or slight distortion can give a site a gradient or an asymmetry that the structure's symmetry forbids.", "The remaining notes are on the crystal's structure and ground state.", "A partly filled 5f shell has several states in r²SCAN, and a calculation can end in one that is up to 0.1 eV per atom above the lowest, with another gap and another ranking of the magnetic orders.", "The ground state's moments on neptunium are the spins alone, without the orbital moments that spin–orbit coupling brings. The real moments on neptunium, and their order, may be quite different, or they may vanish.", "r²SCAN puts the filled 5f levels of neptunium too high and the empty ones too low, so the real gap may be much wider than r²SCAN's.", "With spin–orbit coupling a gap in r²SCAN is usually too narrow, so it needn't be nearer the real one than the gap without.", "r²SCAN can choose the wrong magnetic order, or give one to a crystal that really has none."], "structure": {"cell": {"a": 4.121, "b": 6.256, "c": 12.275}, "sites": [["Ba", "2a", 0, 0, 0], ["Th", "4j", 0.5, 0, 0.2804], ["Np", "2c", 0.5, 0.5, 0], ["N", "2d", 0.5, 0, 0.5], ["N", "8l", 0, 0.229, 0.3516]], "relaxed_in": "r²SCAN", "starting_structure": "a calculated one from the Alexandria database"}, "values": {"sites": {"Np": {"isomer_shift_mm_per_s": -39, "quadrupole_coupling_mm_per_s": null}}}, "ground_state": {"method": "r²SCAN", "program": "dft", "energy_above_hull_meV_per_atom": 22, "magnetic_order": "antiferromagnetic"}, "notes_on_the_results": {"notes": ["At Np the calculation gives a quadrupole coupling eQVzz of −136.19 mm/s, from Vzz = −69.6 along c and η = 0.07, with Vzz in 10²¹ V/m².", "No quadrupole coupling is given as a value, since the f shell may be partly filled, and this calculation can't be relied on for which of its orbitals are filled.", "No hyperfine field is given, since at Np it usually comes mostly from the 5f electrons' orbital moment, which needs spin–orbit coupling."]}, "run_times": {"this_property": ["r²SCAN single point with electric field gradients (18 atoms, 180 k-points, spin-polarised, 800 eV cutoff): 1.9 min on 16 vCPUs (Intel Xeon)."]}}